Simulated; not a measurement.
{"formula": "CoRhIr2", "space_group": "I-4m2", "property": "Bader charges", "method": {"name": "r²SCAN, with Bader's analysis of the density", "program": "our DFT code", "known_error": "In our tests on over 100 crystals, our DFT code's and VASP's mean charges of an element differed by 0.01 e in the median, and by about 0.3 e at most, in perchlorates, where our DFT code's match a calculation with all the electrons."}, "notes": ["A Bader charge is not an oxidation state: in a salt it's usually smaller, and in an alloy it also counts how the atoms share the space.", "Our own script averages the atoms' charges, and gives any maximum of the density on a bond between two like atoms of a non-metal or metalloid to those atoms.", "Electrons between the atoms, as in an electride, count as an atom's unless the density has a maximum there.", "The values leave out spin–orbit coupling.", "The remaining notes are on the crystal's structure and ground state.", "r²SCAN puts the magnetic metals Cr, Fe and Co too low in energy beside many of their compounds, so one that has been made can seem unstable, most of all where that element is among its competing phases.", "r²SCAN can give a metal moments that are too large, or that the real one lacks, and can choose the wrong order."], "caution": "The crystal's structure or ground state is in some doubt; see the notes after the results.", "structure": {"cell": {"a": 3.782, "c": 7.491}, "sites": [["Co", "2a", 0, 0, 0], ["Rh", "2c", 0, 0.5, 0.25], ["Ir", "2b", 0, 0, 0.5], ["Ir", "2d", 0, 0.5, 0.75]], "relaxed_in": "r²SCAN", "starting_structure": "a calculated one from the Alexandria database"}, "values": {"mean_charges_e": {"Co": 0.55, "Rh": -0.04, "Ir": -0.25}, "mean_basin_volumes_Å3": {"Co": 9.5, "Rh": 13.4, "Ir": 15.3}}, "ground_state": {"method": "r²SCAN", "program": "our DFT code", "energy_above_hull_meV_per_atom": 22, "magnetic_order": "antiferromagnetic", "kind_of_order_is_decided_in_this_method": false}, "notes_on_the_results": {"notes": ["The remaining notes are on the crystal's structure and ground state.", "The magnetic order is undecided, since the lowest states are too close to rank with confidence.", "In its magnetic order, a distortion shifts atoms by up to 0.02 Å, which is averaged out in the structure that is given."]}, "run_times": {"this_property": ["Our DFT code, r²SCAN single point with Bader charges (16 atoms, 1,200 k-points, spin-polarised): 9.1 min on 16 vCPUs (AMD EPYC)."]}}